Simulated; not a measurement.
{"series": "Single impacts of Ar on bare amorphous InGaZnO₄, along the normal, aimed at a point 0.1 Å from the highest In atom", "what_changes": "the impact's energy", "about": "These values are gathered from the members' own records, and the series may have further members that aren't given here. A pair of members is compared in the methods that have both. The methods disagree on it if two put it in opposite orders, each by more than any stated margin, and it's otherwise too close to tell if one is within that margin. Signs are counted likewise. A percentage is null where the mean size is within the margin. Agreement between methods doesn't show that they're right.", "quantities": [{"quantity": "the share of its energy that the projectile takes away, in %", "methods_and_checks": ["Each value is from one trajectory of a neutral atom into a slab at rest, by Born–Oppenheimer dynamics in VASP in the functional that is named. It hasn't been checked against measurements. The periodic cells are small, which can change what leaves and the damage. Such cells were tested against much larger ones with Ar, on a learned potential. Where either cell lost an atom off its top, both lost as many in about 70%. The counts of broken bonds differed by 28% of their mean. Bonds are judged by distance."], "members": [{"member": "15 eV", "note": "In r²SCAN: The Ar is reflected, and keeps 5.58 eV (37.2% of its energy). Nothing else leaves within 218 fs. Once relaxed, atoms of the slab that have moved by over 1 Å: 1 In and 3 O (the deepest began 5.0 Å beneath the host's top). The furthest move is 1.97 Å. Bonds between its remaining atoms that are broken: 1 Ga–O. New ones: 5 In–O, 1 Ga–O and 1 Zn–O (1.98 to 2.58 Å).", "r²SCAN": 37.2}, {"member": "25 eV", "note": "In r²SCAN: The Ar is reflected, and keeps 8.32 eV (33.3% of its energy). Nothing else leaves within 541 fs. Once relaxed, atoms of the slab that have moved by over 1 Å: 1 Ga and 2 O (the deepest began 2.6 Å beneath the host's top). The furthest move is 2.79 Å. Bonds between its remaining atoms that are broken: 2 In–O. New ones: 1 Zn–O, 1 In–O and 1 Ga–O (1.97 to 2.15 Å).", "r²SCAN": 33.3}, {"member": "35 eV", "note": "In r²SCAN: The Ar is reflected, and keeps 11.03 eV (31.5% of its energy). Nothing else leaves within 316 fs. The computing time ran out before the impact was over, so the slab wasn't relaxed. The run in r²SCAN was stopped early, at 316 fs. Its own record lists a doubt.", "r²SCAN": 31.5}, {"member": "50 eV", "note": "In r²SCAN: The Ar is reflected, and keeps 15.05 eV (30.1% of its energy). Nothing else leaves within 427 fs. The computing time ran out before the impact was over, so the slab wasn't relaxed. The run in r²SCAN was stopped early, at 427 fs. Its own record lists a doubt.", "r²SCAN": 30.1}]}, {"quantity": "the projectile's greatest depth beneath the host's highest atom, in Å", "methods_and_checks": ["Each value is from one trajectory of a neutral atom into a slab at rest, by Born–Oppenheimer dynamics in VASP in the functional that is named. It hasn't been checked against measurements."], "members": [{"member": "15 eV", "r²SCAN": -0.44}, {"member": "25 eV", "r²SCAN": -0.29}, {"member": "35 eV", "note": "The run in r²SCAN was stopped early, at 316 fs. Its own record lists a doubt.", "r²SCAN": -0.2}, {"member": "50 eV", "note": "The run in r²SCAN was stopped early, at 427 fs. Its own record lists a doubt.", "r²SCAN": -0.09}]}, {"quantity": "the greatest kinetic energy of any of the slab's atoms, in eV", "methods_and_checks": ["Each value is from one trajectory of a neutral atom into a slab at rest, by Born–Oppenheimer dynamics in VASP in the functional that is named. It hasn't been checked against measurements."], "members": [{"member": "15 eV", "r²SCAN": 5.96}, {"member": "25 eV", "r²SCAN": 12.04}, {"member": "35 eV", "note": "The run in r²SCAN was stopped early, at 316 fs. Its own record lists a doubt.", "r²SCAN": 18.55}, {"member": "50 eV", "note": "The run in r²SCAN was stopped early, at 427 fs. Its own record lists a doubt.", "r²SCAN": 28.73}]}, {"quantity": "the potential energy at the step with the greatest force on the projectile, in eV", "methods_and_checks": ["Single points in VASP on structures from one r²SCAN trajectory for each member, counted from the slab at rest and the projectile far away. All the methods share those structures, and what an impact leaves is partly chance, so their agreement doesn't make a jump between members a trend. No such energy has been checked against a measurement."], "members": [{"member": "15 eV", "r²SCAN": 10.71, "r²SCAN+rVV10": 10.58, "PBEsol": 10.21, "RPBE": 11.46}, {"member": "25 eV", "r²SCAN": 18.04, "r²SCAN+rVV10": 17.9, "PBEsol": 17.31, "RPBE": 18.79}, {"member": "35 eV", "note": "The run in r²SCAN was stopped early, at 316 fs. Its own record lists a doubt.", "r²SCAN": 25.25, "r²SCAN+rVV10": 25.11, "PBEsol": 24.36, "RPBE": 26.0}, {"member": "50 eV", "note": "The run in r²SCAN was stopped early, at 427 fs. Its own record lists a doubt.", "r²SCAN": 35.82, "r²SCAN+rVV10": 35.68, "PBEsol": 34.71, "RPBE": 36.54}], "agreement": {"margin": 0.2, "all methods": {"on_each_member's_sign": {"agree": 4, "disagree": 0}, "on_each_pair's_order": {"agree": 6, "disagree": 0}}, "r²SCAN+rVV10 against r²SCAN": {"on_each_member's_sign": {"agree": 4, "disagree": 0}, "on_each_pair's_order": {"agree": 6, "disagree": 0}, "mean_difference": -0.138, "mean_absolute_difference_as_percent_of_the_mean_size": 0.6, "mean_absolute_difference_in_changes_between_members_as_percent_of_their_mean_size": 0.0}, "PBEsol against r²SCAN": {"on_each_member's_sign": {"agree": 4, "disagree": 0}, "on_each_pair's_order": {"agree": 6, "disagree": 0}, "mean_difference": -0.808, "mean_absolute_difference_as_percent_of_the_mean_size": 3.6, "mean_absolute_difference_in_changes_between_members_as_percent_of_their_mean_size": 2.4}, "RPBE against r²SCAN": {"on_each_member's_sign": {"agree": 4, "disagree": 0}, "on_each_pair's_order": {"agree": 6, "disagree": 0}, "mean_difference": 0.742, "mean_absolute_difference_as_percent_of_the_mean_size": 3.3, "mean_absolute_difference_in_changes_between_members_as_percent_of_their_mean_size": 0.1}}}, {"quantity": "the lasting energy of the relaxed slab and of all that left it, in eV", "methods_and_checks": ["Single points in VASP on structures from one r²SCAN trajectory for each member, counted from the slab at rest and the projectile far away. All the methods share those structures, and what an impact leaves is partly chance, so their agreement doesn't make a jump between members a trend. No such energy has been checked against a measurement. The periodic cells are small, which can change what leaves and the damage. Such cells were tested against much larger ones with Ar, on a learned potential. Where either cell lost an atom off its top, both lost as many in about 70%. The counts of broken bonds differed by 28% of their mean. Bonds are judged by distance."], "members": [{"member": "15 eV", "r²SCAN": 0.81, "r²SCAN+rVV10": 0.65, "PBEsol": 0.73, "RPBE": 1.74}, {"member": "25 eV", "r²SCAN": 0.91, "r²SCAN+rVV10": 0.7, "PBEsol": 0.85, "RPBE": 2.06}, {"member": "35 eV", "note": "The computing time ran out before the impact was over, so the slab wasn't relaxed. The run in r²SCAN was stopped early, at 316 fs. Its own record lists a doubt."}, {"member": "50 eV", "note": "The computing time ran out before the impact was over, so the slab wasn't relaxed. The run in r²SCAN was stopped early, at 427 fs. Its own record lists a doubt."}], "agreement": {"margin": 0.3, "all methods": {"on_each_member's_sign": {"agree": 2, "disagree": 0}, "on_each_pair's_order": {"agree": 0, "disagree": 0, "too_close_to_tell": 1}}, "r²SCAN+rVV10 against r²SCAN": {"on_each_member's_sign": {"agree": 2, "disagree": 0}, "on_each_pair's_order": {"agree": 0, "disagree": 0, "too_close_to_tell": 1}, "mean_difference": -0.185, "mean_absolute_difference_as_percent_of_the_mean_size": 21.5, "mean_absolute_difference_in_changes_between_members_as_percent_of_their_mean_size": null}, "PBEsol against r²SCAN": {"on_each_member's_sign": {"agree": 2, "disagree": 0}, "on_each_pair's_order": {"agree": 0, "disagree": 0, "too_close_to_tell": 1}, "mean_difference": -0.07, "mean_absolute_difference_as_percent_of_the_mean_size": 8.1, "mean_absolute_difference_in_changes_between_members_as_percent_of_their_mean_size": null}, "RPBE against r²SCAN": {"on_each_member's_sign": {"agree": 2, "disagree": 0}, "on_each_pair's_order": {"agree": 0, "disagree": 0, "too_close_to_tell": 1}, "mean_difference": 1.04, "mean_absolute_difference_as_percent_of_the_mean_size": 120.9, "mean_absolute_difference_in_changes_between_members_as_percent_of_their_mean_size": null}}}]}